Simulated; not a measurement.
{"formula": "LiPdGeO4", "space_group": "Imma", "property": "effective masses", "method": {"name": "r²SCAN without spin–orbit coupling or phonons, as the bare bands' conductivity masses, averaged over each edge's carriers at 300 K", "program": "The DFT code and BoltzTraP2 26.3.1", "known_error": "We have no test on magnets or on bands as narrow as its holes', whose masses depend strongly on the functional, and whose real carriers often hop as small polarons."}, "notes": ["A carrier's mass is the harmonic mean over directions.", "The distance to the next band is the least at one k-point, among the states within 0.1 eV of the edge.", "The moments are held in their order, which a real crystal may have lost at 300 K. Another order, even of nearly the same energy, can halve or double a heavy mass.", "The remaining notes are on the crystal's structure and ground state.", "r²SCAN can choose the wrong magnetic order, or give one to a crystal that really has none."], "caution": "Some of these results are doubtful; see the notes after them.", "values": {"electron_mass_mₑ": 0.94, "electron_masses_by_direction_mₑ": {"along c": 0.83, "along b": 0.87, "along a": 1.2}, "electron_density_of_states_mass_mₑ": 1.6, "effective_density_of_conduction_states_at_300_K_per_cm3": 4.9e+19, "distance_to_the_next_conduction_band_of_its_spin_eV": 0.0, "hole_mass_mₑ": 5.1, "hole_masses_by_direction_mₑ": {"along b": 3.7, "along a": 4.6, "along c": 9.9}, "hole_density_of_states_mass_mₑ": 4.7, "effective_density_of_valence_states_at_300_K_per_cm3": 2.6e+20, "distance_to_the_next_valence_band_of_its_spin_eV": 0.04}, "structure": {"cell": {"a": 5.684, "b": 5.929, "c": 8.916}, "sites": [["Li", "4e", 0, 0.25, 0.6166], ["Pd", "4a", 0, 0, 0], ["Ge", "4c", 0.25, 0.25, 0.25], ["O", "8h", 0, 0.035, 0.2538], ["O", "8i", 0.237, 0.25, 0.0352]], "relaxed_in": "r²SCAN", "starting_structure": "a calculated one from the Alexandria database"}, "ground_state": {"method": "r²SCAN", "program": "dft", "energy_above_hull_meV_per_atom": 43, "magnetic_order": "antiferromagnetic"}, "notes_on_the_results": {"notes": ["Two bands of one spin meet at the conduction bottom, to within 5 meV.", "The gap of these bands, 0.54 eV, is well under HSE06's, 1.97, but HSE06 can overstate the gaps of such compounds, so either may be the nearer.", "The real crystal may be a metal, without these band edges.", "The magnetic cell is twice as large as the crystal's primitive cell. That folds the bands, so the next band can be the same one, brought from another wavevector.", "The remaining notes are on the crystal's structure and ground state.", "Without a U, the gap in r²SCAN of a compound with moments on an open d shell can be several times too narrow."]}, "run_times": {"this_property": ["r²SCAN single point with band energies, 7 runs (28 atoms, 150 k-points, spin-polarised): from 22 s (bands at 1 k-point) to 69 s (bands at 320 k-points) on 16 vCPUs (Intel Xeon), summing to 5.6 min.", "BoltzTraP2, band interpolation and Boltzmann transport (28 atoms, 8 bands, 598 irreducible k-points): 16 s on 4 vCPUs (Intel Xeon).", "Together these used 91 vCPU-minutes."]}}